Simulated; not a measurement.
{"formula": "KCa4(BO3)3", "space_group": "Ama2", "property": "point defect", "of": {"defect": "Be on B's site", "site": ["B", "4b", 0.25, 0.3267, 0.8184]}, "method": {"name": "HSE06 supercell at one k-point, with the atoms held where r²SCAN left them after a search in PBEsol, and corrected for its size", "program": "VASP 6.6.1, with our DFT code for the band gap and the permittivities, and pydefect 0.10.1 for the correction"}, "notes": ["Each charge's spin was chosen at a k-point that splits degenerate levels, and in PBEsol unless another came close there, so a higher one may be the true one. Only the nearest neighbours are listed, so longer bonds may be left out.", "The remaining notes are on the crystal's structure and ground state.", "The gap in r²SCAN is typically 20 to 30% too narrow, by our tests."], "caution": "Some of these results are doubtful; see the notes after them.", "values": {"host_band_gap_eV": 6.49, "stable_charges": [1, 0, -1], "transition_levels": [{"charges": "+1/0", "above_valence_band_eV": 0.85, "below_conduction_band_eV": 5.63}, {"charges": "0/-1", "above_valence_band_eV": 0.87, "below_conduction_band_eV": 5.62}]}, "structure": {"cell": {"a": 10.602, "b": 11.477, "c": 6.508}, "sites": [["K", "4b", 0.25, 0.0812, 0.0005], ["Ca", "4a", 0, 0, 0.469], ["Ca", "4b", 0.25, 0.3468, 0.2413], ["Ca", "8c", 0.0288, 0.2866, 0.6102], ["B", "4a", 0, 0, 0.8963], ["B", "4b", 0.25, 0.1211, 0.4438], ["B", "4b", 0.25, 0.3267, 0.8184], ["O", "4a", 0, 0, 0.1063], ["O", "4b", 0.25, 0.0342, 0.586], ["O", "4b", 0.25, 0.3523, 0.6134], ["O", "8c", 0.0264, 0.3983, 0.2909], ["O", "8c", 0.1376, 0.1657, 0.3636], ["O", "8c", 0.1379, 0.3087, 0.924]], "relaxed_in": "r²SCAN", "starting_structure": "a measured one from the Crystallography Open Database"}, "ground_state": {"method": "r²SCAN", "program": "our DFT code", "energy_above_hull_meV_per_atom": 0, "magnetic_order": "none"}, "notes_on_the_results": {"notes": ["Charges from +1 to −1 were calculated, in a supercell of 102 atoms whose images lie 10.6 Å apart. There, at one mean-value k-point, away from Γ, VASP relaxed 14 defect structures with PBEsol, and then, with r²SCAN, the best at each charge that the defect held. A relaxation stops, often at its first step in the second functional, once it is predicted to gain under 4 meV more in the first or 8 meV in the second, and that gain is counted. One that runs out of steps may have up to 50 meV left. The size correction (after Kumagai and Oba) uses a static permittivity of 9 to 25 by axis. Of three sites it is on the one that is lowest at a charge of −1, by 0.08 and 0.13 eV in PBEsol. Its other charges were started only there, and on another site its levels may differ.", "VASP then ran HSE06 on three of the defect's structures and on the perfect cell, with the atoms held. Those are the states that were stable in r²SCAN or might become so, and the hybrid hasn't tested any other charge. The valence-band top is the perfect cell's highest level, moved by r²SCAN's step from its k-point to the true top, and the gap of 6.5 eV is HSE06's by our DFT code.", "As the Fermi level rises through the gap, the defect's charge goes from +1 to 0, then −1. (+1/0) lies 0.85 eV above the valence-band top and 5.63 eV below the conduction-band bottom. (0/−1) lies 0.87 eV above the valence-band top and 5.62 eV below the conduction-band bottom.", "Counting from the valence-band top, the study from r²SCAN's energies, in the same gap, has (+1/0) at 0.91 eV; (0/−1) at 0.95 eV.", "At a charge of −1, it has 3 O at 1.52 Å, where B had 3 O at 1.38 Å. At a charge of 0, with one unpaired electron and 93% of the atoms' spin on two O, it has 4 O at 1.56 to 1.76 Å, where B had 3 O at 1.38 Å, and lies 0.6 Å off the site. At a charge of +1, with two unpaired electrons and 91% of the atoms' spin on three O, it has 4 O at 1.59 to 1.62 Å, where B had 3 O at 1.38 Å, and lies 0.7 Å off the site, and one O atom has moved 0.7 Å towards the defect's site.", "The charge 0 is stable by only 0.01 eV, which is within this method's error, so it may not be stable at all. In the study in r²SCAN, the last hole at a charge of +1 is bound hardly more deeply, if at all, than one that traps itself in the perfect crystal, which gains 1.16 eV with its self-interaction avoided. So it may belong or pass to the host, and that charge may not be stable. HSE06 often makes so wide a gap too narrow, by a few tenths of an eV or, in the widest, by over 2 eV, so levels may lie further from one edge or both than is given, and one just inside the true gap may be missed."], "on_the_method": {"known_error": "Only two deep acceptors' levels were checked, which were 0.06 and 0.13 eV deeper than measured."}}, "run_times": {"this_property": ["Our DFT code, r²SCAN single point (34 atoms, 24 k-points): 20 s on 4 vCPUs (AMD EPYC).", "Our DFT code, HSE06 single point with band energies (34 atoms, 18 k-points, bands at 3 k-points): 2.5 min on 16 vCPUs (AMD EPYC).", "Our DFT code, r²SCAN single point with band energies (34 atoms, 75 k-points, bands at 4 k-points): 12 s on 16 vCPUs (AMD EPYC).", "Our DFT code, r²SCAN DFPT Γ-point phonons, permittivity and Born charges with their ground state (34 atoms, 24 k-points, further k-points of its own for the field's response): 1.7 min on 16 vCPUs (AMD EPYC).", "pydefect, finite-size charge corrections, 16 runs: 2 to 4 s each on 4 vCPUs, summing to 44 s.", "Its runs, timed or not, include those on the perfect crystal, and the semilocal search for the defect's structures."]}}